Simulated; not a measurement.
{"formula": "Ag3Cu3P2S8", "space_group": "P1", "property": "Raman spectrum", "method": {"name": "harmonic modes at Γ, from force constants, Born charges and Raman tensors by perturbation theory in r²SCAN, with Placzek's formula for a powder's areas at 532 nm and 300 K, off resonance", "program": "The DFT code, with our own scripts for the modes, their symmetries and their areas", "known_error": "In our tests on 40 insulators, half of 110 measured Raman lines were met within 1.4%, and nine in ten within 7%; the line of largest area was the one that is measured strongest in 8 of 10 crystals (whose spectra we took from memory), and no efficiency was set against a measured one."}, "notes": ["Strongest means of largest area. Widths aren't calculated, and a narrow line may stand taller.", "Only a few kinds of bond are examined in naming a mode's motion, so it may also stretch others.", "Copper's filled 3d levels lie too high in r²SCAN, which often makes the gap far too narrow, so the electrons' response may be several times too large.", "Stability away from Γ wasn't calculated.", "The remaining notes are on the crystal's structure and ground state.", "r²SCAN puts Cu's and Ag's filled d levels too high, so such a compound's gap is typically 0.6 to 1.1 eV too narrow, and can close."], "caution": "Some of these results are doubtful; see the notes after them.", "values": {"lines_allowed_by_symmetry": 45, "strongest_line_cm-1": 384, "strongest_line_percent_of_area": 44, "strongest_line_efficiency_1e-9_per_cm_per_sr": 7600, "total_efficiency_1e-9_per_cm_per_sr": 17000, "lines": [{"frequency_cm-1": 34, "symmetry": "A", "area_percent_of_strongest": null, "kinetic_energy_and_motion": "Ag 77%"}, {"frequency_cm-1": 34, "symmetry": "A", "area_percent_of_strongest": null, "kinetic_energy_and_motion": "Ag 82%"}, {"frequency_cm-1": 46, "symmetry": "A", "area_percent_of_strongest": null, "kinetic_energy_and_motion": "Ag 79%"}, {"frequency_cm-1": 49, "symmetry": "A", "area_percent_of_strongest": null, "kinetic_energy_and_motion": "Ag 71%, Cu 17%"}, {"frequency_cm-1": 52, "symmetry": "A", "area_percent_of_strongest": 2, "kinetic_energy_and_motion": "Ag 48%, Cu 38%"}, {"frequency_cm-1": 58, "symmetry": "A", "area_percent_of_strongest": 2, "kinetic_energy_and_motion": "Ag 63%, Cu 23%"}, {"frequency_cm-1": 62, "symmetry": "A", "area_percent_of_strongest": "<1", "kinetic_energy_and_motion": "Ag 76%"}, {"frequency_cm-1": 70, "symmetry": "A", "area_percent_of_strongest": "<1", "kinetic_energy_and_motion": "Ag 61%, Cu 27%"}, {"frequency_cm-1": 75, "symmetry": "A", "area_percent_of_strongest": 1, "kinetic_energy_and_motion": "Cu 57%, Ag 29%"}, {"frequency_cm-1": 85, "symmetry": "A", "area_percent_of_strongest": 2, "kinetic_energy_and_motion": "Cu 69%, Ag 20%"}, {"frequency_cm-1": 94, "symmetry": "A", "area_percent_of_strongest": "<1", "kinetic_energy_and_motion": "Cu 65%, Ag 20%"}, {"frequency_cm-1": 97, "symmetry": "A", "area_percent_of_strongest": 1, "kinetic_energy_and_motion": "Cu 70%, Ag 15%"}, {"frequency_cm-1": 102, "symmetry": "A", "area_percent_of_strongest": "<1", "kinetic_energy_and_motion": "Cu 63%, Ag 26%"}, {"frequency_cm-1": 109, "symmetry": "A", "area_percent_of_strongest": "<1", "kinetic_energy_and_motion": "Cu 81%"}, {"frequency_cm-1": 117, "symmetry": "A", "area_percent_of_strongest": "<1", "kinetic_energy_and_motion": "Cu 81%"}, {"frequency_cm-1": 138, "symmetry": "A", "area_percent_of_strongest": 1, "kinetic_energy_and_motion": "S 47%, Cu 23%, P 16%"}, {"frequency_cm-1": 148, "symmetry": "A", "area_percent_of_strongest": "<1", "kinetic_energy_and_motion": "S 48%, Cu 31%"}, {"frequency_cm-1": 157, "symmetry": "A", "area_percent_of_strongest": "<1", "kinetic_energy_and_motion": "S 62%, P 23%"}, {"frequency_cm-1": 174, "symmetry": "A", "area_percent_of_strongest": 2, "kinetic_energy_and_motion": "S 44%, Cu 32%"}, {"frequency_cm-1": 181, "symmetry": "A", "area_percent_of_strongest": "<1", "kinetic_energy_and_motion": "S 55%, P 22%, Cu 19%"}, {"frequency_cm-1": 193, "symmetry": "A", "area_percent_of_strongest": 2, "kinetic_energy_and_motion": "S 86%"}, {"frequency_cm-1": 200, "symmetry": "A", "area_percent_of_strongest": "<1", "kinetic_energy_and_motion": "S 55%, P 22%"}, {"frequency_cm-1": 215, "symmetry": "A", "area_percent_of_strongest": "<1", "kinetic_energy_and_motion": "S 85%"}, {"frequency_cm-1": 222, "symmetry": "A", "area_percent_of_strongest": "<1", "kinetic_energy_and_motion": "S 86%"}, {"frequency_cm-1": 224, "symmetry": "A", "area_percent_of_strongest": "<1", "kinetic_energy_and_motion": "S 84%"}, {"frequency_cm-1": 233, "symmetry": "A", "area_percent_of_strongest": 5, "kinetic_energy_and_motion": "S 83%"}, {"frequency_cm-1": 252, "symmetry": "A", "area_percent_of_strongest": 3, "kinetic_energy_and_motion": "S 91%"}, {"frequency_cm-1": 255, "symmetry": "A", "area_percent_of_strongest": 4, "kinetic_energy_and_motion": "S 96%"}, {"frequency_cm-1": 264, "symmetry": "A", "area_percent_of_strongest": "<1", "kinetic_energy_and_motion": "S 94%"}, {"frequency_cm-1": 271, "symmetry": "A", "area_percent_of_strongest": 3, "kinetic_energy_and_motion": "S 88%"}, {"frequency_cm-1": 279, "symmetry": "A", "area_percent_of_strongest": 5, "kinetic_energy_and_motion": "S 86%"}, {"frequency_cm-1": 285, "symmetry": "A", "area_percent_of_strongest": 16, "kinetic_energy_and_motion": "S 87%"}, {"frequency_cm-1": 290, "symmetry": "A", "area_percent_of_strongest": 11, "kinetic_energy_and_motion": "S 86%"}, {"frequency_cm-1": 301, "symmetry": "A", "area_percent_of_strongest": 20, "kinetic_energy_and_motion": "S 88%"}, {"frequency_cm-1": 304, "symmetry": "A", "area_percent_of_strongest": 17, "kinetic_energy_and_motion": "S 90%"}, {"frequency_cm-1": 309, "symmetry": "A", "area_percent_of_strongest": 14, "kinetic_energy_and_motion": "S 88%"}, {"frequency_cm-1": 314, "symmetry": "A", "area_percent_of_strongest": 7, "kinetic_energy_and_motion": "S 92%"}, {"frequency_cm-1": 374, "symmetry": "A", "area_percent_of_strongest": "<1", "kinetic_energy_and_motion": "S 97%"}, {"frequency_cm-1": 384, "symmetry": "A", "area_percent_of_strongest": 100, "kinetic_energy_and_motion": "S 97%"}, {"frequency_cm-1": 464, "symmetry": "A", "area_percent_of_strongest": "<1", "kinetic_energy_and_motion": "P 61%, S 38%; stretches P–S"}, {"frequency_cm-1": 468, "symmetry": "A", "area_percent_of_strongest": "<1", "kinetic_energy_and_motion": "P 60%, S 40%; stretches P–S"}, {"frequency_cm-1": 481, "symmetry": "A", "area_percent_of_strongest": "<1", "kinetic_energy_and_motion": "P 60%, S 40%; stretches P–S"}, {"frequency_cm-1": 496, "symmetry": "A", "area_percent_of_strongest": "<1", "kinetic_energy_and_motion": "P 61%, S 39%; stretches P–S"}, {"frequency_cm-1": 509, "symmetry": "A", "area_percent_of_strongest": "<1", "kinetic_energy_and_motion": "P 61%, S 39%; stretches P–S"}, {"frequency_cm-1": 513, "symmetry": "A", "area_percent_of_strongest": "<1", "kinetic_energy_and_motion": "P 63%, S 37%; stretches P–S"}], "optical_modes_by_where_symmetry_allows_them": {"Raman and infrared": "45A"}, "mean_electronic_permittivity": 7.51}, "structure": {"cell": {"a": 6.261, "b": 6.365, "c": 7.705, "alpha": 89.59, "beta": 89.63, "gamma": 89.48}, "sites": [["Ag", "1a", 0, 0, 0], ["Ag", "1a", 0.0079, 0.474, 0.7398], ["Ag", "1a", 0.4834, 0.2983, 0.4914], ["Cu", "1a", 0.0023, 0.4863, 0.2464], ["Cu", "1a", 0.4877, 0.8577, 0.7512], ["Cu", "1a", 0.494, 0.8416, 0.2468], ["P", "1a", 0.4944, 0.3482, 0.0019], ["P", "1a", 0.9805, 0.974, 0.4919], ["S", "1a", 0.313, 0.9351, 0.4967], ["S", "1a", 0.3624, 0.5026, 0.2161], ["S", "1a", 0.4001, 0.0326, 1.0012], ["S", "1a", 0.4005, 0.5022, 0.7772], ["S", "1a", 0.821, 0.363, 0.0141], ["S", "1a", 0.8521, 0.8471, 0.7159], ["S", "1a", 0.859, 0.8161, 0.278], ["S", "1a", 0.8894, 0.2846, 0.4752]], "relaxed_in": "r²SCAN", "starting_structure": "a calculated one from the Materials Project"}, "ground_state": {"method": "r²SCAN", "program": "dft", "energy_above_hull_meV_per_atom": 6, "magnetic_order": "none"}, "notes_on_the_results": {"notes": ["Its lines under 50 cm⁻¹ aren't counted among the strongest, in the shares or in the efficiencies. They lie close to the laser's own line, and their areas go nearly as the inverse square of an unsure frequency. As calculated, and in percent of the strongest line above 50 cm⁻¹, those areas are under 1 at 34, under 1 at 34, 1 at 46 and 1 at 49 cm⁻¹.", "In the vibration at 384 cm⁻¹, with the largest move of an atom taken as 0.1 Å, the first-order changes of length include +0.07 to +0.13 Å for P–S (2.05 to 2.10 Å long, and changing most at 2.10), −0.06 to −0.02 Å for Cu–S (2.27 to 2.34 Å long, and changing most at 2.27) and −0.04 to −0.01 Å for Ag–S (2.48 to 2.61 Å long, and changing most at 2.48).", "For the three strongest lines above 50 cm⁻¹, the sites with at least 15% of the kinetic energy are: none in the A line at 384 cm⁻¹; S1 (26%), S7 (21%) and S2 (15%) in the A line at 301 cm⁻¹; S1 (28%) in the A line at 304 cm⁻¹. An element's sites are numbered in the structure's order.", "With a least direct gap of only 1.57 eV in r²SCAN, the Raman strengths are rough, and in our test a gap of 1.2 eV gave ZnO the wrong strongest line. They grow fast as a gap narrows, so any error in the gap shows in them, and a laser of 2.33 eV that is near the real gap, or above it, gives other strengths, by resonance.", "Polar modes are given at their transverse frequencies, with only the Raman area that is scattered within about 15 cm⁻¹ of those. Their longitudinal and oblique waves scatter at other frequencies, up to 527 cm⁻¹, and are left out of the lines, the total and the shares."]}, "run_times": {"this_property": ["r²SCAN DFPT Γ-point phonons, permittivity and Born charges with their ground state (16 atoms, 54 k-points, further k-points of its own for the field's response): 3.4 min on 16 vCPUs (AMD EPYC).", "r²SCAN DFPT Raman tensors and χ⁽²⁾ with their ground state (16 atoms, 48 k-points, 294-point k-mesh for the density and further k-points of its own for the field's response): 21 min on 16 vCPUs (AMD EPYC).", "Together these used 6.4 vCPU-hours."]}}